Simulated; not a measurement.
{"formula": "Pd6Sb2P", "space_group": "P-62m", "property": "orbital make-up of the electronic states", "method": {"name": "r²SCAN, with Löwdin's projections of the states", "program": "our DFT code", "known_error": "In our tests on 61 crystals, our DFT code and VASP agreed within 0.05 eV on a centre and 1 point on a share nine times in ten, but another choice of orbitals often changes a share by 10 to 60% of itself, and typically moves a centre by 0.1 eV, or by 0.3 for an early metal's d and 0.7 for a metal's p."}, "notes": ["Our DFT code projects the states on free atoms' orbitals, made orthogonal by Löwdin's method, and our own script averages over energy, so counts and shares are approximate.", "A shell's centre is the mean energy of the middle 80% of its filled states, over all its element's atoms, and its marks are the means around their 10% and 90% points. Its count includes its share of the bonds, so a formally empty shell has one too.", "Energies are from the Fermi level, and states are counted down to −12 eV, or −17 for Sb 5s, Sb 5p and P 3p. A shell may have gaps between its marks, so its centre is a mean and needn't be a level. Weight in a distant band can pull a mark far out, and the centre too.", "Densities of states are of both spins, and are converged to about 5%, except beside narrow peaks and in dips. Those at the Fermi level are averaged over about 0.1 eV, so beside a steep edge they take in its tail.", "The rest of the states lies in shells that aren't named, such as most elements' outer s, or in no orbital, as between the atoms. Most metals' empty p shells aren't projected on, so their neighbours' counts and shares take in part of that weight.", "These states are calculated without spin–orbit coupling, which would split Sb 5p."], "values": {"filled_shells": {"Pd 4d": {"electrons_per_atom": 9.3, "centre_eV": -3.61, "lower_mark_eV": -5.8, "upper_mark_eV": -2.0}, "Sb 5s": {"electrons_per_atom": 1.6, "centre_eV": -10.3, "lower_mark_eV": -11.7, "upper_mark_eV": -2.5}, "Sb 5p": {"electrons_per_atom": 3.3, "centre_eV": -4.52, "lower_mark_eV": -6.7, "upper_mark_eV": -1.0}, "P 3p": {"electrons_per_atom": 3.5, "centre_eV": -5.69, "lower_mark_eV": -7.3, "upper_mark_eV": -1.3}}, "states_at_the_fermi_level_per_eV_per_atom": 0.55, "mean_states_per_eV_per_atom_in_ranges_from_the_fermi_level": {"−1.5 to 0 eV": 0.32, "−0.3 to 0 eV": 0.55, "0 to 0.3 eV": 0.54, "0 to 1.5 eV": 0.48}, "shares_at_the_fermi_level_percent": {"Pd 4d": 47, "Sb 5p": 24, "P 3p": 12, "Sb 5s": 6, "the rest": 11}, "states_at_the_fermi_level_per_eV_per_atom_of_its_element": {"Pd 4d": 0.38, "Sb 5s": 0.14, "Sb 5p": 0.58, "P 3p": 0.6}}, "structure": {"cell": {"a": 6.888, "c": 3.633}, "sites": [["Pd", "3f", 0.2429, 0, 0], ["Pd", "3g", 0.621, 0, 0.5], ["Sb", "2c", "1/3", "2/3", 0], ["P", "1b", 0, 0, 0.5]], "relaxed_in": "r²SCAN", "starting_structure": "a calculated one from the Alexandria database"}, "ground_state": {"method": "r²SCAN", "program": "our DFT code", "energy_above_hull_meV_per_atom": 56, "magnetic_order": "none"}, "notes_on_the_results": {"notes": ["Within 1.5 eV of the Fermi level the density of states, per eV and atom and averaged over about 0.1 eV, is highest (0.63) at +0.35 eV. Within 1.5 eV of the Fermi level it is lowest (0.14) at −0.85 eV."]}, "run_times": {"this_property": ["Our DFT code, r²SCAN single point with density of states (9 atoms, 360 k-points, 2,178-point k-mesh for the density of states): 80 s on 4 vCPUs (AMD EPYC)."]}}